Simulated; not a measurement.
{"formula": "K2TlScBr6", "space_group": "R3", "property": "band gap", "method": {"name": "HSE06, without phonons or spin–orbit coupling, but for the values that name the coupling", "program": "dft", "known_error": "In our tests on 150 semiconductors to which it gave 1 to 4 eV, HSE06 missed the measured gap by 0.3 eV on average, and was up to about 1 eV too narrow in ionic ones."}, "notes": ["The change that spin–orbit coupling makes to the gap is from HSE06 made self-consistent with it.", "In our tests on five halides of Tl or Pb, HSE06's gap with the coupling was 0.4 to 1.0 eV narrower than the measured one.", "Coordinates of k are in the reciprocal axes of the conventional cell."], "values": {"band_gap_eV": 3.98, "gap_type": "indirect", "valence_top_at": "zone-boundary point k = (0, 0, 1.5)", "conduction_bottom_at": "zone-boundary point k = (0.5, 0, 0.5)", "least_direct_gap_eV": 4.07, "least_direct_gap_at": "zone-boundary point k = (0.5, 0, 0.5)", "band_gap_with_spin_orbit_eV": 3.86, "least_direct_gap_with_spin_orbit_eV": 3.93}, "structure": {"cell": {"a": 7.937, "c": 19.385}, "sites": [["K", "3a", 0, 0, 0], ["K", "3a", 0, 0, 0.4847], ["Tl", "3a", 0, 0, 0.2104], ["Sc", "3a", 0, 0, 0.7018], ["Br", "9b", 0.0351, 0.4142, 0.4438], ["Br", "9b", 0.0788, 0.6935, 0.2859]], "relaxed_in": "r²SCAN+rVV10", "starting_structure": "a calculated one from the Alexandria database"}, "ground_state": {"method": "r²SCAN+rVV10", "program": "dft", "energy_above_hull_meV_per_atom": 46, "band_gap_eV": 3.17, "band_gap_with_spin_orbit_eV": 3.08, "magnetic_order": "none"}, "run_times": {"this_property": ["HSE06 single point with band energies (10 atoms, 16 k-points, bands at 3 k-points): 26 s on 16 vCPUs (Intel Xeon).", "HSE06+SOC single point with band energies (10 atoms, 16 k-points, bands at 3 k-points): 2.9 min on 16 vCPUs (Intel Xeon).", "Together these used 54 vCPU-minutes."]}}